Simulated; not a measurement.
{"formula": "Ba3Nb2VO9", "space_group": "P-3m1", "property": "infrared spectrum", "method": {"name": "r²SCAN+U (U = 1 eV on V), from the harmonic vibrations at Γ and the Born charges, with those charges from Berry phases, and with the electronic permittivity in HSE06", "program": "dft", "known_error": "In our tests of r²SCAN on 200 measured infrared and Raman lines of 41 crystals, half of the frequencies were within 1.6% and nine in ten within 7%, soft ones worst, but no intensity was compared with a measurement; none of those tests was on a magnet."}, "notes": ["In our tests HSE06's electronic permittivity was 5% below the measured one in MnO, and 7 to 25% below PBEsol+U's in four oxides.", "By symmetry, the optical modes are 4A1g + 5Eg, seen in Raman spectra alone; 7A2u + 9Eu, seen in infrared spectra alone; and 2A1u + A2g, seen in neither.", "Only a few kinds of bond are examined in naming a mode's motion, so it may also stretch others.", "The magnetic order has less symmetry than the atoms, and the modes are averaged over its domains, so any splitting that it causes is left out.", "The lines are at their harmonic, transverse frequencies. Stability away from Γ wasn't calculated. Intensities are areas, averaged over directions and for a mole of the formula as it's written. A relative one has the largest as 100, and is null where symmetry forbids the line. Brackets give the direction of the field that is absorbed. Only the main shares of the kinetic energy are given.", "The remaining notes are on the crystal's structure and ground state.", "In our tests on oxides, the gap in r²SCAN with a U missed measured ones by 0.5 eV on average, and was about as often too wide as too narrow.", "r²SCAN+U can choose the wrong magnetic order, or give one to a crystal that really has none."], "caution": "The crystal's structure or ground state is in some doubt; see the notes after the results.", "values": {"infrared_active_lines": 16, "strongest_line_cm-1": 252, "its_intensity_km_per_mol": 5605, "total_intensity_km_per_mol": 19195, "highest_polar_longitudinal_frequency_cm-1": 755, "lines": [{"frequency_cm-1": 102, "symmetry": "A2u (∥ c)", "relative_intensity": 1, "raman_active": false, "kinetic_energy": "Ba 95%"}, {"frequency_cm-1": 103, "symmetry": "Eg", "relative_intensity": null, "raman_active": true, "kinetic_energy": "Ba 94%"}, {"frequency_cm-1": 105, "symmetry": "A1g", "relative_intensity": null, "raman_active": true, "kinetic_energy": "Ba 94%"}, {"frequency_cm-1": 112, "symmetry": "Eu (⊥ c)", "relative_intensity": 0, "raman_active": false, "kinetic_energy": "Ba 97%"}, {"frequency_cm-1": 141, "symmetry": "A2u (∥ c)", "relative_intensity": 8, "raman_active": false, "kinetic_energy": "Ba 48%, O 23%, Nb 21%"}, {"frequency_cm-1": 141, "symmetry": "Eu (⊥ c)", "relative_intensity": 18, "raman_active": false, "kinetic_energy": "Ba 48%, O 24%, Nb 20%"}, {"frequency_cm-1": 176, "symmetry": "Eu (⊥ c)", "relative_intensity": 4, "raman_active": false, "kinetic_energy": "O 92%"}, {"frequency_cm-1": 184, "symmetry": "Eg", "relative_intensity": null, "raman_active": true, "kinetic_energy": "O 68%, Nb 27%"}, {"frequency_cm-1": 185, "symmetry": "A1u", "relative_intensity": null, "raman_active": false, "kinetic_energy": "O 100%"}, {"frequency_cm-1": 198, "symmetry": "A2g", "relative_intensity": null, "raman_active": false, "kinetic_energy": "O 100%"}, {"frequency_cm-1": 252, "symmetry": "Eu (⊥ c)", "relative_intensity": 100, "raman_active": false, "kinetic_energy": "O 50%, Nb 42%", "motion": "stretches Nb–O"}, {"frequency_cm-1": 268, "symmetry": "A1g", "relative_intensity": null, "raman_active": true, "kinetic_energy": "Nb 75%, O 21%"}, {"frequency_cm-1": 282, "symmetry": "A2u (∥ c)", "relative_intensity": 0, "raman_active": false, "kinetic_energy": "V 76%, Nb 15%"}, {"frequency_cm-1": 288, "symmetry": "A1u", "relative_intensity": null, "raman_active": false, "kinetic_energy": "O 100%"}, {"frequency_cm-1": 293, "symmetry": "Eu (⊥ c)", "relative_intensity": 11, "raman_active": false, "kinetic_energy": "O 92%"}, {"frequency_cm-1": 304, "symmetry": "Eg", "relative_intensity": null, "raman_active": true, "kinetic_energy": "Nb 52%, O 47%"}, {"frequency_cm-1": 307, "symmetry": "Eu (⊥ c)", "relative_intensity": 27, "raman_active": false, "kinetic_energy": "V 68%, O 32%"}, {"frequency_cm-1": 329, "symmetry": "A2u (∥ c)", "relative_intensity": 59, "raman_active": false, "kinetic_energy": "O 60%, Nb 33%"}, {"frequency_cm-1": 385, "symmetry": "Eg", "relative_intensity": null, "raman_active": true, "kinetic_energy": "O 91%"}, {"frequency_cm-1": 407, "symmetry": "Eu (⊥ c)", "relative_intensity": 0, "raman_active": false, "kinetic_energy": "O 98%"}, {"frequency_cm-1": 431, "symmetry": "A2u (∥ c)", "relative_intensity": 0, "raman_active": false, "kinetic_energy": "O 96%"}, {"frequency_cm-1": 432, "symmetry": "A1g", "relative_intensity": null, "raman_active": true, "kinetic_energy": "O 84%"}, {"frequency_cm-1": 489, "symmetry": "Eu (⊥ c)", "relative_intensity": 20, "raman_active": false, "kinetic_energy": "O 100%", "motion": "stretches Nb–O"}, {"frequency_cm-1": 532, "symmetry": "A2u (∥ c)", "relative_intensity": 42, "raman_active": false, "kinetic_energy": "O 97%", "motion": "stretches Nb–O"}, {"frequency_cm-1": 587, "symmetry": "Eg", "relative_intensity": null, "raman_active": true, "kinetic_energy": "O 93%", "motion": "stretches Nb–O"}, {"frequency_cm-1": 594, "symmetry": "Eu (⊥ c)", "relative_intensity": 49, "raman_active": false, "kinetic_energy": "O 94%", "motion": "stretches Nb–O"}, {"frequency_cm-1": 685, "symmetry": "A1g", "relative_intensity": null, "raman_active": true, "kinetic_energy": "O 95%", "motion": "stretches Nb–O"}, {"frequency_cm-1": 746, "symmetry": "A2u (∥ c)", "relative_intensity": 2, "raman_active": false, "kinetic_energy": "O 100%", "motion": "stretches Nb–O"}]}, "structure": {"cell": {"a": 5.777, "c": 7.09}, "sites": [["Ba", "1a", 0, 0, 0], ["Ba", "2d", "1/3", "2/3", 0.3345], ["Nb", "2d", "1/3", "2/3", 0.8228], ["V", "1b", 0, 0, 0.5], ["O", "3e", 0.5, 0, 0], ["O", "6i", 0.171, 0.829, 0.6732]], "relaxed_in": "r²SCAN+U (U = 1 eV on V)", "starting_structure": "a calculated one from the Alexandria database"}, "ground_state": {"method": "r²SCAN+U", "program": "dft", "energy_above_hull_meV_per_atom": 0, "magnetic_order": "antiferromagnetic"}, "notes_on_the_results": {"notes": ["The Born charges, as means over directions and each element's atoms, are 2.82 for Ba, 7.42 for Nb, 0.96 for V and −2.69 for O. A line's dipole needn't follow from the mean Born charges, since their principal values run from 0.62 to 1.14 for V and from −5.86 to −1.71 for O.", "The remaining notes are on the crystal's structure and ground state.", "A non-collinear magnetic order, of which none was calculated, is likely to be lower."]}, "run_times": {"this_property": ["r²SCAN+U finite-difference Γ-point phonons with their ground state (30 atoms, 60 k-points, spin-polarised): 26 min on 16 vCPUs (Intel Xeon).", "r²SCAN+U single point with Berry-phase polarisation, 28 runs (30 atoms, 168 k-points, spin-polarised): 35 s to 3.8 min each on 16 vCPUs, summing to 55 min.", "HSE06 single point (30 atoms, 18 k-points, spin-polarised): 31 s on 16 vCPUs (AMD EPYC).", "HSE06 DFPT permittivity and Born charges with their ground state (30 atoms, 18 k-points, further k-points of its own for the field's response, spin-polarised): 11 min on 32 vCPUs (AMD EPYC).", "Together these used 28 vCPU-hours."]}}